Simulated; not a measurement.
{"formula": "Ba7In4", "space_group": "P-6m2", "property": "magnetic moments under pressure", "method": {"name": "r²SCAN, from cells of slightly less and more volume with the shape and atoms relaxed, at 0 K", "program": "dft", "known_error": "In our tests of r²SCAN on three strongly magnetic metals, the net moment's fall with pressure was within 12% of the measured one in two of them, but three times too small in YFe₂, and in 29 crystals whose d ln m/d ln V was 1 or more, another meta-GGA found no magnetic order in half, and typically differed by a factor of two in the rest."}, "caution": "The crystal's structure or ground state is in some doubt; see the notes after the results.", "values": {"log_moment_slope_with_log_volume": 2.51, "hydrostatic_bulk_modulus_GPa": 18.8}, "structure": {"cell": {"a": 9.734, "c": 6.096}, "sites": [["Ba", "1a", 0, 0, 0], ["Ba", "3j", 0.5318, 0.4682, 0], ["Ba", "3k", 0.1844, 0.8156, 0.5], ["In", "1c", "1/3", "2/3", 0], ["In", "3k", 0.7729, 0.2271, 0.5]], "relaxed_in": "r²SCAN", "starting_structure": "a calculated one from the Alexandria database"}, "ground_state": {"method": "r²SCAN", "program": "dft", "energy_above_hull_meV_per_atom": 46, "magnetic_order": "ferromagnetic", "kind_of_order_is_decided_in_this_method": false}, "notes_on_the_results": {"notes": ["With 2% less and more volume (steps of 0.02 in ln V), and the shape and atoms relaxed, in the same magnetic order, the pressure changes by +0.39 and −0.36 GPa, which is a bulk modulus of 18.8 GPa. Each 1% of volume changes a by 0.35% and c by 0.31%.", "The integral of the spin density's size, which is 0.06 μB per atom, changes by −4.07% when squeezed and by +5.97% when stretched, so d ln m/d ln V is 2.51. The net moment changes by +0.005 and −0.010 μB per formula unit.", "The remaining notes are on the crystal's structure and ground state.", "The magnetic order is undecided, since no order with opposed spins was tried. DFT often gives a metal weak moments that the real one lacks, so this one's may not be real."]}, "run_times": {"this_property": ["r²SCAN relaxation in a fixed cell, 5 runs (11 atoms, 200 k-points, spin-polarised): from 70 s (1 step) to 3.1 min (3 steps) on 16 vCPUs (Intel Xeon), summing to 9.6 min."]}}